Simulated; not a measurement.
{"formula": "VMnB4", "space_group": "I-4m2", "property": "optical response and colour of a metal", "method": {"name": "r²SCAN", "program": "dft", "known_error": "In our tests on 21 metals, its reflectance near 633 nm missed the measured one by 4 percentage points in the median, but by 19 to 28 in copper, TiN and AuAl₂, and in an earlier test by 38 in VN."}, "notes": ["The spectrum is that of independent particles, without local fields or spin–orbit coupling. The free electrons' damping isn't calculated, but taken as 0.1 eV. The transitions between bands are smeared by 0.1 eV, and their lifetimes, which would smooth peaks and dips, are left out.", "A reflectance is a flat surface's at normal incidence, and the colour is that of its mirror reflection in daylight. They and ε are means over polarisations. The film is free-standing and has that mean ε, and the sunlight is AM1.5G. The sphere is far smaller than the wavelength, and a value for a range is a mean over photon energy.", "These are the figures of the magnetic order that is given, and can change much with that order. The plasma energy and colour can be far off if the moments are false. Its magnetic order, with its orbitals, has less symmetry than the structure, and so adds to any difference between polarisations. Domains, or warmth, would average that part out.", "The lowest plasmon is taken as the first energy at which ε₁ rises through zero with an ε₂ under 2, or under 5 if that zero is sharp.", "The remaining notes are on the crystal's structure and ground state.", "r²SCAN can give a metal moments that are too large, or that the real one lacks, and can choose the wrong order."], "caution": "The crystal's structure or ground state is in some doubt; see the notes after the results.", "values": {"unscreened_plasma_energy_of_free_electrons_eV": 2.72, "polarisation_of_plasmon_and_onset": "across c", "lowest_plasmon_eV": null, "interband_onset_eV": null, "reflectance_percent": {"450 nm": 50, "550 nm": 53, "633 nm": 55, "650 nm": 56}, "permittivity_at_633_nm": {"ε1": 1.3, "ε2": 24}, "interband_ε2": {"0.5 eV": 61, "0.75 eV": 49, "1 eV": 39, "1.25 eV": 32, "1.5 eV": 28, "2 eV": 23, "3 eV": 13, "5 eV": 9.1}, "colour_CIELAB": {"L*": 78, "a*": 2, "b*": 3, "C*": 4}, "sunlight_absorbed_by_an_opaque_piece_percent": 44, "daylight_through_a_10_nm_film_percent": 22, "width_of_hyperbolic_range_eV": null, "absorption_of_a_small_sphere_in_water_um2_per_um3": {"400 to 700 nm": 15, "700 to 1350 nm": 4.4}, "mean_interband_ε2_from_800_to_2500_nm": 41}, "structure": {"cell": {"a": 2.998, "c": 10.453}, "sites": [["V", "2a", 0, 0, 0], ["Mn", "2c", 0, 0.5, 0.25], ["B", "4e", 0, 0, 0.4174], ["B", "4f", 0, 0.5, 0.6665]], "relaxed_in": "r²SCAN", "starting_structure": "a calculated one from the Alexandria database"}, "ground_state": {"method": "r²SCAN", "program": "dft", "energy_above_hull_meV_per_atom": 72, "magnetic_order": "antiferromagnetic"}, "notes_on_the_results": {"notes": ["The free electrons' plasma energy is 2.72 eV (3.0 across c and 2.0 along c). The plasmon is given for light polarised across c, where the crystal conducts best. That polarisation's ε₁ first rises through zero at 0.40 eV, but with an ε₂ of 82 that is too damped to count as a plasmon. That polarisation has no plasmon up to 24 eV.", "For light polarised across c, the ε₂ of the transitions between bands is already over 1 at 0.3 eV, the lowest energy that is looked at, so no onset is given.", "At 633 nm, by axis, ε is 1.6 + 26i across c and 0.86 + 19i along c. Depending on the polarisation, it reflects 57% across c and 52% along c, a contrast of 5 points.", "The absorption of a small sphere of it in water has no strong, clear peak between 0.5 and 5 eV, but rises to 39 μm² per μm³ by 5 eV. The sphere's plasmon needs ε₁ near −3.5 and a small ε₂.", "From 2.04 eV to 3.60 eV, ε₁ is negative for one polarisation and positive for another, and that is the widest of several such stretches. But to count as hyperbolic it has to be larger in size than ε₂ in both, and no such range is 0.05 eV wide. Within that stretch it comes nearest at 2.88 eV, where ε is −2.5 + 15i across c and 2.3 + 12i along c.", "The order of its spins splits polarisations that the structure makes alike, so its contrast between polarisations and any hyperbolic range may owe something to that order, and aren't given as values.", "The remaining notes are on the crystal's structure and ground state.", "Another structure of this formula, one from OQMD in space group P6/mmm, lies 48 meV per atom below the crystal.", "A non-collinear magnetic order, of which none was calculated, is likely to be lower.", "In its magnetic order, a distortion shifts atoms by up to 0.03 Å, which is averaged out in the structure that is given."]}, "run_times": {"this_property": ["r²SCAN single point with independent-particle optics (12 atoms, 972 k-points, 96 bands, k·p interpolation between the k-points, spin-polarised): 2.3 min on 16 vCPUs (Intel Xeon)."]}}